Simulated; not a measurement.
{"formula": "Cu3Mo2O9", "space_group": "Pnma", "property": "altermagnetism and spin splitting", "method": {"name": "r²SCAN+U (U = 3 eV on Cu and 2.7 eV on Mo)", "program": "dft", "known_error": "Its classing of a given order agreed with a second analysis for all 137 antiferromagnets in our tests, and r²SCAN overstated the largest splitting by 40% in the one metal that we set against photoemission (Yang et al., arXiv:2405.12575)."}, "notes": ["A mean splitting is over a k-mesh with points where symmetry allows no splitting, which in our tests made it typically 5% too low, and can hide most of a small one.", "The search can miss an order that alternates from cell to cell, which would be no altermagnet. In our tests on 166 altermagnets that such a search had put below all other sorts of order, a missed one cut that lead by over 25% in a quarter of them, and lay below the altermagnet in two.", "The remaining notes are on the crystal's structure and ground state.", "In our tests on ten oxides and oxychlorides of divalent Cu, the gap in r²SCAN with a U missed measured ones by 0.4 eV on average, and was from 1.0 too narrow to 0.4 too wide.", "r²SCAN+U can choose the wrong magnetic order, or give one to a crystal that really has none."], "values": {"is_altermagnet": true, "largest_spin_moment_within_a_sphere_μB": 0.73, "wave_type": "d", "mean_splitting_in_the_top_1_eV_of_filled_states_eV": 0.005, "mean_splitting_in_the_bottom_1_eV_of_empty_states_eV": 0.001, "largest_splitting_in_those_filled_states_eV": 0.032, "is_clearly_below_other_sorts_of_order": true, "best_other_order_less_best_altermagnet_meV_per_magnetic_atom": 0.7}, "measured": ["Measured: ordered moment 0.74 μB (for Cu, the largest of the copper sites' moments, at 1.6 K, by neutron diffraction, on a powder)."], "structure": {"cell": {"a": 7.739, "b": 6.869, "c": 14.608}, "sites": [["Cu", "4a", 0, 0, 0], ["Cu", "4c", 0.1582, 0.25, 0.1366], ["Cu", "4c", 0.2992, 0.25, 0.9343], ["Mo", "4c", 0.1434, 0.25, 0.3835], ["Mo", "4c", 0.2458, 0.25, 0.6616], ["O", "4c", 0.0406, 0.25, 0.6078], ["O", "4c", 0.0911, 0.25, 0.0095], ["O", "4c", 0.1858, 0.25, 0.2653], ["O", "4c", 0.2158, 0.25, 0.778], ["O", "4c", 0.4226, 0.25, 0.0972], ["O", "8d", 0.1314, 0.5384, 0.1278], ["O", "8d", 0.2364, 0.037, 0.4334]], "relaxed_in": "r²SCAN+U (U = 3 eV on Cu and 2.7 eV on Mo)", "starting_structure": "a calculated one from the Materials Project"}, "ground_state": {"method": "r²SCAN+U", "program": "dft", "energy_above_hull_meV_per_atom": 9, "magnetic_order": "antiferromagnetic"}, "notes_on_the_results": {"notes": ["In the calculated order, spins are opposed in half of the Cu1–Cu2 pairs at 2.90 Å and in half of the Cu1–Cu3 pairs at 3.04 Å. An element's sites are numbered as they come in the structure. The real crystal's pattern can be another.", "It is an altermagnet, of d-wave type. No translation or inversion takes one spin's atoms to the other's, but a twofold screw rotation does. So the two spins' bands are split, with a sign that changes across two surfaces through Γ. Of the orders that were searched, the best that isn't an altermagnet lies 0.7 meV per Cu higher.", "The splittings leave out spin–orbit coupling, and are between each band and the same band of the other spin at its k-point. The largest splitting found in the top 1 eV of the filled states is 0.032 eV, between −0.92 and −0.89 eV from the valence top, at a point near k = (0.13, 0.37, 0.25). Bands are paired in order of energy, which understates a splitting where they cross. Here k is in the reciprocal axes of the conventional cell.", "The remaining notes are on the crystal's structure and ground state.", "The crystal's relaxation began in space group Pna2_1 with 56 atoms in the primitive cell, and ended within 0.03 Å of the higher symmetry of space group Pnma."]}}